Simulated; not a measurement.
{"formula": "RbFeNpN3", "space_group": "P-1", "property": "orbital make-up of the electronic states", "method": {"name": "r²SCAN, with Löwdin's projections of the states", "program": "our DFT code", "known_error": "In our tests on 61 crystals, our DFT code and VASP agreed within 0.05 eV on a centre and 1 point on a share nine times in ten, but another choice of orbitals often changes a share by 10 to 60% of itself, and typically moves a centre by 0.1 eV, or by 0.3 for an early metal's d and 0.7 for a metal's p."}, "notes": ["Our DFT code projects the states on free atoms' orbitals, made orthogonal by Löwdin's method, and our own script averages over energy, so counts and shares are approximate.", "A shell's centre is the mean energy of the middle 80% of its filled states, over all its element's atoms, and its marks are the means around their 10% and 90% points. Its count includes its share of the bonds, so a formally empty shell has one too.", "What a shell has below the lowest energy that is counted, as in the 2s bands of N, O and F, is left out, so its count can be short.", "Energies are from the valence-band top, and states are counted down to −12 eV, or −17 for Rb 4p. A shell may have gaps between its marks, so its centre is a mean and needn't be a level. Weight in a distant band can pull a mark far out, and the centre too.", "In reality the 5f states of Np are much changed by spin–orbit coupling and by correlation, which are left out, so their figures are only a rough guide.", "The shares of the highest filled and the lowest empty state are means over any states that are degenerate with them. Those within 0.3 eV can differ, since a flatter band nearby can outweigh that state.", "The rest of the states lies in shells that aren't named, such as most elements' outer s, or in no orbital, as between the atoms. Most metals' empty p shells aren't projected on, so their neighbours' counts and shares take in part of that weight.", "The d shell of Np is wide enough to take in part of the neighbours' states, so its weight in the filled states can be too high.", "These states are calculated without spin–orbit coupling, which would split Rb 4p.", "The remaining notes are on the crystal's structure and ground state.", "A partly filled 5f shell has several states in r²SCAN, and a calculation can end in one that is up to 0.1 eV per atom above the lowest, with another gap and another ranking of the magnetic orders. An order of the 5f electrons can distort a crystal far more here than it really does: in our tests it strained a cubic one by 3.5%.", "The ground state's moments on neptunium are the spins alone, without the orbital moments that spin–orbit coupling brings. The real moments on neptunium, and their order, may be quite different, or they may vanish.", "r²SCAN puts the filled 5f levels of neptunium too high and the empty ones too low, so the real gap may be much wider than r²SCAN's.", "r²SCAN can choose the wrong magnetic order, or give one to a crystal that really has none."], "values": {"filled_shells": {"Rb 4p": {"electrons_per_atom": 6.0, "centre_eV": -12.13, "lower_mark_eV": -12.7, "upper_mark_eV": -11.7}, "Fe 3d": {"electrons_per_atom": 6.2, "centre_eV": -3.66, "lower_mark_eV": -5.9, "upper_mark_eV": -0.9}, "Np 6d": {"electrons_per_atom": 1.8, "centre_eV": -3.75, "lower_mark_eV": -5.9, "upper_mark_eV": -2.0}, "Np 5f": {"electrons_per_atom": 3.9, "centre_eV": -1.48, "lower_mark_eV": -3.3, "upper_mark_eV": -0.4}, "N 2p": {"electrons_per_atom": 3.9, "centre_eV": -3.44, "lower_mark_eV": -5.5, "upper_mark_eV": -1.6}}, "shares_within_0.3_eV_of_the_valence_band_top_percent": {"Np 5f": 41, "Fe 3d": 35, "N 2p": 18, "Np 6d": 3, "the rest": 4}, "shares_within_0.3_eV_of_the_conduction_band_bottom_percent": {"Fe 3d": 60, "Np 5f": 21, "N 2p": 10, "Np 6d": 4, "the rest": 5}, "shares_of_the_highest_filled_state_percent": {"Fe 3d": 51, "N 2p": 23, "Np 5f": 19, "Np 6d": 3, "the rest": 4}, "shares_of_the_lowest_empty_state_percent": {"Fe 3d": 70, "Np 5f": 15, "N 2p": 7, "Np 6d": 3, "the rest": 4}}, "structure": {"cell": {"a": 3.488, "b": 7.984, "c": 8.316, "alpha": 73.41, "beta": 89.02, "gamma": 86.88}, "sites": [["Rb", "2i", 0.2354, 0.2021, 0.2724], ["Fe", "2i", 0.2284, 0.0845, 0.9041], ["Np", "2i", 0.2709, 0.6599, 0.3438], ["N", "2i", 0.1864, 0.168, 0.6626], ["N", "2i", 0.2703, 0.8455, 0.046], ["N", "2i", 0.2871, 0.515, 0.6362]], "relaxed_in": "r²SCAN", "starting_structure": "a calculated one from the Alexandria database"}, "ground_state": {"method": "r²SCAN", "program": "our DFT code", "energy_above_hull_meV_per_atom": 12, "magnetic_order": "antiferromagnetic"}, "notes_on_the_results": {"notes": ["The highest energy at which Rb 4p holds most of the states is −11.69 eV, with no empty range between that and the next filled states.", "The remaining notes are on the crystal's structure and ground state.", "The crystal's relaxation began in space group P2_1/m with 12 atoms in the primitive cell, and didn't keep that symmetry."]}, "run_times": {"this_property": ["Our DFT code, r²SCAN single point with density of states (24 atoms, 80 k-points, 504-point k-mesh for the density of states, spin-polarised): 11 min on 16 vCPUs (Intel Xeon)."]}}